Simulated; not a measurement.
{"formula": "C26H18F8N4O8", "space_group": "P-1", "property": "orbital make-up of the electronic states", "method": {"name": "r²SCAN+rVV10, with Löwdin's projections of the states", "program": "our DFT code", "known_error": "In our tests on 61 crystals, our DFT code and VASP agreed within 0.05 eV on a centre and 1 point on a share nine times in ten, but another choice of orbitals often changes a share by 10 to 60% of itself, and typically moves a centre by 0.1 eV, or by 0.3 for an early metal's d and 0.7 for a metal's p."}, "notes": ["Our DFT code projects the states on free atoms' orbitals, made orthogonal by Löwdin's method, and our own script averages over energy, so counts and shares are approximate.", "A shell's centre is the mean energy of the middle 80% of its filled states, over all its element's atoms, and its marks are the means around their 10% and 90% points. Its count includes its share of the bonds, so a formally empty shell has one too.", "Energies are from the valence-band top, and states are counted down to −12 eV. A shell may have gaps between its marks, so its centre is a mean and needn't be a level. Weight in a distant band can pull a mark far out, and the centre too.", "The shares of the highest filled and the lowest empty state are means over any states that are degenerate with them. Those within 0.3 eV can differ, since a flatter band nearby can outweigh that state.", "The rest of the states lies in shells that aren't named, such as most elements' outer s, or in no orbital, as between the atoms.", "The remaining notes are on the crystal's structure and ground state.", "In a crystal of molecules, the gap in r²SCAN+rVV10 was typically 35 to 45% narrower than by G₀W₀ in our tests."], "caution": "Some of these results are doubtful; see the notes after them.", "structure": {"cell": {"a": 6.944, "b": 9.612, "c": 9.495, "alpha": 92.73, "beta": 109.34, "gamma": 89.24}, "sites": [["C", "2i", 0.0346, 0.3023, 0.4776], ["C", "2i", 0.0718, 0.5613, 0.5085], ["C", "2i", 0.1646, 0.8894, 0.4574], ["C", "2i", 0.1912, 0.8743, 0.6947], ["C", "2i", 0.1981, 0.3541, 0.9729], ["C", "2i", 0.2196, 0.4973, 0.9724], ["C", "2i", 0.2389, 0.1309, 0.1146], ["C", "2i", 0.2723, 0.2833, 0.1046], ["C", "2i", 0.2867, 0.9949, 0.5376], ["C", "2i", 0.318, 0.5777, 0.1013], ["C", "2i", 0.3472, 0.7337, 0.1011], ["C", "2i", 0.3712, 0.3635, 0.2341], ["C", "2i", 0.3929, 0.5064, 0.2327], ["H", "2i", 0.0997, 0.3035, 0.3877], ["H", "2i", 0.1256, 0.5623, 0.4125], ["H", "2i", 0.1579, 0.2819, 0.5811], ["H", "2i", 0.1123, 0.8636, 0.3392], ["H", "2i", 0.1686, 0.8399, 0.7947], ["H", "2i", 0.2057, 0.5511, 0.6077], ["H", "2i", 0.2347, 0.949, 0.0169], ["H", "2i", 0.3595, 0.0779, 0.502], ["H", "2i", 0.3803, 0.0553, 0.7674], ["O", "2i", 0.2016, 0.0873, 0.2212], ["O", "2i", 0.2001, 0.7993, 0.0141], ["O", "2i", 0.2576, 0.0544, 0.0023], ["O", "2i", 0.4879, 0.2178, 0.8144], ["N", "2i", 0.106, 0.8162, 0.5578], ["N", "2i", 0.3018, 0.9828, 0.6841], ["F", "2i", 0.0959, 0.2878, 0.8437], ["F", "2i", 0.142, 0.5568, 0.8406], ["F", "2i", 0.4507, 0.3032, 0.3649], ["F", "2i", 0.4832, 0.5753, 0.363]], "relaxed_in": "r²SCAN+rVV10", "starting_structure": "a measured one from the Crystallography Open Database"}, "values": {"filled_shells": {"C 2p": {"electrons_per_atom": 2.4, "centre_eV": -5.2, "lower_mark_eV": -9.4, "upper_mark_eV": -0.7}, "H 1s": {"electrons_per_atom": 0.6, "centre_eV": -5.98, "lower_mark_eV": -9.9, "upper_mark_eV": -2.6}, "O 2p": {"electrons_per_atom": 4.7, "centre_eV": -2.98, "lower_mark_eV": -7.1, "upper_mark_eV": -0.5}, "N 2p": {"electrons_per_atom": 3.2, "centre_eV": -5.85, "lower_mark_eV": -10.3, "upper_mark_eV": -1.8}, "F 2p": {"electrons_per_atom": 5.2, "centre_eV": -5.91, "lower_mark_eV": -9.2, "upper_mark_eV": -3.1}}, "shares_within_0.3_eV_of_the_valence_band_top_percent": {"C 2p": 53, "O 2p": 32, "F 2p": 13, "N 2p": 1, "the rest": 1}, "shares_within_0.3_eV_of_the_conduction_band_bottom_percent": {"C 2p": 74, "O 2p": 18, "F 2p": 3, "the rest": 4}, "shares_of_the_highest_filled_state_percent": {"C 2p": 72, "F 2p": 25, "O 2p": 2, "the rest": 1}, "shares_of_the_lowest_empty_state_percent": {"C 2p": 74, "O 2p": 18, "F 2p": 3, "the rest": 5}}, "ground_state": {"method": "r²SCAN+rVV10", "program": "our DFT code", "energy_above_hull_meV_per_atom": 287, "magnetic_order": "none"}, "notes_on_the_results": {"notes": ["What a shell has below the lowest energy that is counted, as in the 2s bands of N, O and F, is left out, so its count can be short. That limit may run through a band here, so the marks and centres of N 2p may depend on it.", "The remaining notes are on the crystal's structure and ground state.", "Its volume ends 7% smaller than in the measured structure from which it began. The calculation leaves out thermal and zero-point expansion."]}, "run_times": {"this_property": ["Our DFT code, r²SCAN+rVV10 single point with density of states (64 atoms, 36 k-points, 378-point k-mesh for the density of states): 4.5 min on 16 vCPUs (Intel Xeon)."]}}